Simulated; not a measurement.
{"formula": "Na2SO4", "space_group": "Cmcm", "property": "Seebeck coefficient against doping and temperature", "of": {"carriers": "holes"}, "method": {"name": "Boltzmann equation at a constant relaxation time, on HSE06's bands with spin–orbit coupling, as our own script fitted them to its levels and r²SCAN's", "program": "The DFT code and BoltzTraP2 26.3.1", "known_error": "In our only tests with gaps over 1 eV in r²SCAN, on three oxides and TiCoSb, whose gaps reach 2.2 eV, it fell short of all 14 measured coefficients, typically by a third."}, "notes": ["BoltzTraP2 interpolated the bands from 114 k-points that symmetry leaves distinct, and misses further points near the edges by about 2 meV.", "Each mass is that of one parabolic band with as many holes and the same conductivity or Seebeck coefficient.", "The values without an axis are for grains of all orientations side by side.", "While one sign of carrier conducts, the coefficient depends on how the relaxation time changes with energy, and not on its length. The second set of values has scattering in proportion to the density of states, which in doped crystals missed measurements by more, nearly always falling short, and sometimes had the wrong sign.", "Doping only moves the Fermi level in the static crystal's bands, which is crude at 10²¹ per cm³. Phonon drag and polarons are left out, and whether the crystal can be so doped or so heated isn't calculated.", "The remaining notes are on the crystal's structure and ground state.", "The gap in r²SCAN is typically 20 to 30% too narrow, by our tests."], "caution": "Some of these results are doubtful; see the notes after them.", "structure": {"cell": {"a": 5.599, "b": 8.876, "c": 6.934}, "sites": [["Na", "4a", 0, 0, 0], ["Na", "4c", 0, 0.3112, 0.25], ["S", "4c", 0, 0.65, 0.25], ["O", "8f", 0, 0.2541, 0.5767], ["O", "8g", 0.216, 0.5517, 0.25]], "relaxed_in": "r²SCAN", "starting_structure": "a measured one from the Crystallography Open Database"}, "values": {"net_doping_per_cm3": [1e+18, 1e+19, 1e+20, 1e+21], "seebeck_coefficient_microvolt_per_K": {"300 K": [653, 455, 262, 102], "600 K": [752, 554, 357, 173], "900 K": [811, 612, 415, 223]}, "seebeck_coefficient_with_scattering_by_density_of_states_microvolt_per_K": {"300 K": [591, 394, 204, 50], "600 K": [683, 484, 288, 102], "900 K": [740, 542, 344, 151]}, "seebeck_coefficient_by_axis_microvolt_per_K": {"a": {"300 K": [655, 457, 264, 108], "600 K": [762, 563, 367, 185], "900 K": [820, 622, 424, 233]}, "b": {"300 K": [642, 444, 250, 79], "600 K": [728, 529, 332, 147], "900 K": [796, 598, 400, 212]}, "c": {"300 K": [659, 462, 269, 109], "600 K": [755, 556, 359, 172], "900 K": [807, 609, 411, 217]}}, "conductivity_over_relaxation_time_1e18_per_ohm_m_s": {"300 K": [0.0076, 0.076, 0.75, 6.7], "600 K": [0.0058, 0.058, 0.58, 5.1], "900 K": [0.004, 0.04, 0.4, 3.6]}, "conductivity_over_relaxation_time_by_axis_1e18_per_ohm_m_s": {"a": {"300 K": [0.0091, 0.091, 0.9, 8.0], "600 K": [0.0073, 0.073, 0.72, 6.5], "900 K": [0.0053, 0.053, 0.52, 4.8]}, "b": {"300 K": [0.0057, 0.057, 0.55, 4.4], "600 K": [0.0037, 0.037, 0.36, 2.9], "900 K": [0.0023, 0.023, 0.23, 2.0]}, "c": {"300 K": [0.0081, 0.081, 0.8, 7.7], "600 K": [0.0065, 0.065, 0.64, 5.8], "900 K": [0.0045, 0.045, 0.44, 4.0]}}, "fermi_level_below_the_valence_band_top_eV": {"300 K": [-0.13, -0.07, -0.01, 0.09], "600 K": [-0.33, -0.21, -0.09, 0.05], "900 K": [-0.56, -0.38, -0.2, -0.01]}, "conductivity_mass_in_electron_masses": {"300 K": [3.7, 3.7, 3.8, 4.2], "600 K": [4.8, 4.8, 4.9, 5.6], "900 K": [7.0, 7.0, 7.1, 7.8]}, "seebeck_mass_in_electron_masses": {"300 K": [3.5, 3.5, 3.5, 3.7], "600 K": [3.7, 3.7, 3.7, 3.8], "900 K": [3.9, 3.9, 3.9, 3.9]}, "highest_power_factor_over_relaxation_time_1e10_W_per_m_K2_s": {"300 K": 7.3, "600 K": 15, "900 K": 18}, "doping_at_that_power_factor_per_cm3": {"300 K": 5e+20, "600 K": 1e+21, "900 K": 1e+21}, "seebeck_coefficient_at_that_power_factor_microvolt_per_K": {"300 K": 138, "600 K": 173, "900 K": 223}, "gap_of_these_bands_eV": 7.1}, "ground_state": {"method": "r²SCAN", "program": "dft", "energy_above_hull_meV_per_atom": 0, "magnetic_order": "none"}, "notes_on_the_results": {"notes": ["The bands are r²SCAN's, corrected by a fit to HSE06's own levels at 47 k-points. Near the edges the fit misses a point that is left out of it by about 2 meV, on average.", "The bands have a gap of 7.10 eV, against a gap of 5.97 eV in r²SCAN with spin–orbit coupling.", "Within 0.3 eV of their top, the valence bands have maxima at the zone-boundary point k = (0, 1, 0) (one valley) and at the zone-boundary point k = (0, 0, 0.5) (one valley, 0.18 eV lower). Here k is in the reciprocal axes of the conventional cell. Valleys with a barrier of under 15 meV between them count as one.", "The highest power factor is sought among the dopings of 10¹⁷ to 10²¹ per cm³ that give the coefficient the carriers' own sign, and leave the Fermi level within 0.5 eV of the gap. At 600 and 900 K it is still rising at one of those limits."]}, "run_times": {"this_property": ["r²SCAN+SOC single point with band energies, 5 runs (14 atoms, 60 k-points): from 7 s (bands at 4 k-points) to 30 s (bands at 73 k-points) on 16 vCPUs (Intel Xeon), summing to 72 s.", "Gaussian-process model of a hybrid's correction to the bands, 3 runs: 2 s each on 4 vCPUs (AMD EPYC), summing to 6 s.", "HSE06+SOC single point with band energies, 2 runs (14 atoms, 24 k-points, light settings): 83 s (bands at 16 k-points) and 94 s (bands at 21 k-points) on 16 vCPUs (Intel Xeon).", "BoltzTraP2, band interpolation and Boltzmann transport (14 atoms, 7 bands, 114 irreducible k-points): 5 s on 4 vCPUs (AMD EPYC).", "BoltzTraP2, band interpolation and search for valleys (14 atoms, 7 bands, 114 irreducible k-points): 3 s on 4 vCPUs (AMD EPYC).", "Together these used 67 vCPU-minutes."]}}